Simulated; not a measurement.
{"formula": "CuCoTiS4", "space_group": "Imma", "property": "orbital make-up of the electronic states", "method": {"name": "r²SCAN, with Löwdin's projections of the states", "program": "our DFT code", "known_error": "In our tests on 61 crystals, our DFT code and VASP agreed within 0.05 eV on a centre and 1 point on a share nine times in ten, but another choice of orbitals often changes a share by 10 to 60% of itself, and typically moves a centre by 0.1 eV, or by 0.3 for an early metal's d and 0.7 for a metal's p."}, "notes": ["Our DFT code projects the states on free atoms' orbitals, made orthogonal by Löwdin's method, and our own script averages over energy, so counts and shares are approximate.", "A shell's centre is the mean energy of the middle 80% of its filled states, over all its element's atoms, and its marks are the means around their 10% and 90% points. Its count includes its share of the bonds, so a formally empty shell has one too.", "Energies are from the Fermi level, and states are counted down to −12 eV, or −17 for Ti 3d and S 3p. A shell may have gaps between its marks, so its centre is a mean and needn't be a level. Weight in a distant band can pull a mark far out, and the centre too.", "Densities of states are of both spins, and are converged to about 5%, except beside narrow peaks and in dips. Those at the Fermi level are averaged over about 0.1 eV, so beside a steep edge they take in its tail.", "The rest of the states lies in shells that aren't named, such as most elements' outer s, or in no orbital, as between the atoms. Most metals' empty p shells aren't projected on, so their neighbours' counts and shares take in part of that weight.", "The remaining notes are on the crystal's structure and ground state.", "r²SCAN puts Cu's and Ag's filled d levels too high, so such a compound's gap is typically 0.6 to 1.1 eV too narrow, and can close."], "structure": {"cell": {"a": 6.827, "b": 6.971, "c": 9.723}, "sites": [["Cu", "4e", 0, 0.25, 0.6244], ["Co", "4a", 0, 0, 0], ["Ti", "4c", 0.25, 0.25, 0.25], ["S", "8h", 0, 0.0064, 0.2374], ["S", "8i", 0.2233, 0.25, 0.0017]], "relaxed_in": "r²SCAN", "starting_structure": "a calculated one from the Materials Project"}, "values": {"filled_shells": {"Cu 3d": {"electrons_per_atom": 9.6, "centre_eV": -2.6, "lower_mark_eV": -4.5, "upper_mark_eV": -1.3}, "Co 3d": {"electrons_per_atom": 7.6, "centre_eV": -2.16, "lower_mark_eV": -4.5, "upper_mark_eV": -0.9}, "Ti 3d": {"electrons_per_atom": 2.6, "centre_eV": -3.56, "lower_mark_eV": null, "upper_mark_eV": -1.1}, "S 3p": {"electrons_per_atom": 4.7, "centre_eV": -4.0, "lower_mark_eV": -6.1, "upper_mark_eV": -1.3}}, "states_at_the_fermi_level_per_eV_per_atom": 0.034, "mean_states_per_eV_per_atom_in_ranges_from_the_fermi_level": {"−1.5 to 0 eV": 0.62, "−0.3 to 0 eV": 0.073, "0 to 0.3 eV": 0.17, "0 to 1.5 eV": 0.66}, "shares_at_the_fermi_level_percent": {"Ti 3d": 41, "S 3p": 37, "Cu 3d": 11, "Co 3d": 5, "the rest": 5}, "states_at_the_fermi_level_per_eV_per_atom_of_its_element": {"Cu 3d": 0.027, "Co 3d": 0.011, "Ti 3d": 0.098, "S 3p": 0.022}}, "ground_state": {"method": "r²SCAN", "program": "our DFT code", "energy_above_hull_meV_per_atom": 32, "magnetic_order": "none"}, "notes_on_the_results": {"notes": ["Part of Ti 3d lies far down, among the s bands, which pull its lower mark down to −8.8 eV, so that isn't given as a value.", "Within 1.5 eV of the Fermi level the density of states, per eV and atom and averaged over about 0.1 eV, is highest (1.48) at the lower end of that range. Within 1.5 eV of the Fermi level it is lowest (0.031) at −0.05 eV."]}, "run_times": {"this_property": ["Our DFT code, r²SCAN single point with density of states (14 atoms, 7×7×7 k-mesh, 12×12×12 k-mesh for the density of states): 46 s on 16 vCPUs (AMD EPYC)."]}}